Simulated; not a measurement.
{"formula": "TlBSe3", "space_group": "Cc", "property": "Bader charges", "method": {"name": "r²SCAN, with Bader's analysis of the density", "program": "our DFT code", "known_error": "In our tests on over 100 crystals, our DFT code's and VASP's mean charges of an element differed by 0.01 e in the median, and by about 0.3 e at most, in perchlorates, where our DFT code's match a calculation with all the electrons."}, "notes": ["Sites are numbered by element in the order of the structure's list, and are given only where an element's atoms differ by 0.05 e or more.", "A Bader charge is not an oxidation state: in a salt it's usually smaller, and in an alloy it also counts how the atoms share the space.", "Our own script averages the atoms' charges, and gives any maximum of the density on a bond between two like atoms of a non-metal or metalloid to those atoms.", "The values leave out spin–orbit coupling."], "caution": "The crystal's structure or ground state is in some doubt; see the notes after the results.", "values": {"mean_charges_e": {"Tl": 0.61, "B": 0.83, "Se": -0.48}, "charges_of_unlike_sites_e": {"Se1": -0.68, "Se2": -0.37, "Se3": -0.39}, "mean_basin_volumes_Å3": {"Tl": 31.8, "B": 6.5, "Se": 29.1}}, "structure": {"cell": {"a": 7.366, "b": 12.324, "c": 6.207, "beta": 116.77}, "sites": [["Tl", "4a", 0, 0.169, 0], ["B", "4a", 0.0341, 0.4774, 0.5981], ["Se", "4a", 0.208, 0.4481, 0.9583], ["Se", "4a", 0.2748, 0.066, 0.5415], ["Se", "4a", 0.4214, 0.1643, 0.9096]], "relaxed_in": "r²SCAN", "starting_structure": "a measured one from the Crystallography Open Database"}, "ground_state": {"method": "r²SCAN", "program": "our DFT code", "energy_above_hull_meV_per_atom": 5, "magnetic_order": "none"}, "notes_on_the_results": {"notes": ["The remaining notes are on the crystal's structure and ground state.", "An estimate puts this formula's other structure higher. It rests on a stored DFT result in our DFT code's r²SCAN+rVV10, shifted by a fit to the scale of our DFT code's r²SCAN. Only the shift depends on a structure that a learned potential relaxed.", "Without spin–orbit coupling, a narrow gap in r²SCAN of a compound of Sb, Te, Hg or Tl can be too wide as well as too narrow."]}, "run_times": {"this_property": ["Our DFT code, r²SCAN single point with Bader charges (10 atoms, 150 k-points): 29 s on 4 vCPUs (AMD EPYC)."]}}